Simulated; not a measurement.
{"formula": "CuTiSnS4", "space_group": "Imma", "property": "band gap", "method": {"name": "HSE06, without phonons or spin–orbit coupling", "program": "dft", "known_error": "In our tests HSE06 left no gap in two magnets that are measured to have one of about 1 eV or more."}, "notes": ["The calculation keeps the crystal's symmetry, so it could miss a gap that needs orbitals or charges to order, or atoms to pair.", "The remaining notes are on the crystal's structure and ground state.", "Without a U, r²SCAN can turn an insulating sulfide or selenide with moments into a metal, as r²SCAN did GaV₄S₈ in our tests, though most such metals had no gap in HSE06 either."], "caution": "The crystal's structure or ground state is in some doubt; see the notes after the results.", "values": {"band_gap_eV": 0.0, "sizes_of_the_largest_moments_within_atomic_spheres_μB": {"Ti": 0.7}}, "structure": {"cell": {"a": 7.121, "b": 7.367, "c": 10.431}, "sites": [["Cu", "4e", 0, 0.25, 0.6298], ["Ti", "4c", 0.25, 0.25, 0.25], ["Sn", "4a", 0, 0, 0], ["S", "8h", 0, 0.0141, 0.2491], ["S", "8i", 0.2427, 0.25, 0.4842]], "relaxed_in": "r²SCAN", "starting_structure": "a calculated one from the Materials Project"}, "ground_state": {"method": "r²SCAN", "program": "dft", "energy_above_hull_meV_per_atom": 21, "band_gap_eV": 0.0, "band_gap_with_spin_orbit_eV": 0.0, "magnetic_order": "antiferromagnetic"}, "notes_on_the_results": {"notes": ["The bands touch, cross or nearly do, so any gap is under 0.05 eV.", "The band edges aren't followed once the gap has closed, so how far the bands overlap or have crossed is unknown.", "The remaining notes are on the crystal's structure and ground state.", "DFT often gives a metal weak moments that the real one lacks, so this one's may not be real."]}, "run_times": {"this_property": ["HSE06 single point with band energies, 2 runs (28 atoms, 36 k-points, bands at 14 k-points, spin-polarised): 2.2 to 3.1 min each on 32 vCPUs (AMD EPYC).", "PBEsol+U single point, 2 runs (28 atoms, 4 k-points, spin-polarised): 17 to 18 s each on 4 vCPUs (AMD EPYC).", "PBEsol+U search for the lowest filling of the orbitals (28 atoms, 4 k-points, spin-polarised, light settings): 2.5 min on 4 vCPUs (AMD EPYC).", "Together these used 3.0 vCPU-hours."]}}